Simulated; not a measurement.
{"material": "amorphous Zr₆₈Si₃₂", "family": "amorphous metals", "design": {"base": "Zr", "second": "Si", "second_percent": 32, "third": null, "third_percent": 0, "fourth": null, "fourth_percent": 0}, "nominal_atomic_percent": {"Si": 32.0, "Zr": 68.0}, "method": "One cell of this glass, which learned potentials quenched from the melt and DFT then relaxed. One cell's values scatter about the glass's. So fast a quench leaves more disorder than a real glass has, and the composition may really crystallise or unmix. VASP then calculated the cells in r²SCAN at one k-point, without spin. A cell counts as relaxed if no force is over 0.15 eV/Å. For the moduli, our DFT code relaxed the atoms of this cell further, to a tolerance of 0.01 eV/Å, in r²SCAN at one k-point, at VASP's volume and with spin treated as in VASP. No atom moved by more than 0.03 Å. Our DFT code then relaxed the atoms again under each of six strains, at ±1%. A cell gives no moduli if an atom then moves by over 0.15 Å. One k-point is coarse for a metal, so a finer mesh could move the moduli either way. The moduli are Voigt's averages, an upper bound. Neighbours are counted within the mean of their solid-angle shells, and their means are over the atoms. The mean bond length averages each kind of bond's median. The formation energy is from the elements' crystals and molecules, whose runs had their own cutoff and k-meshes, with no correction.", "check_against_measurements": {"summary": "Against measurements on amorphous metals, this method's mean error, and its root-mean-square error in a change, were: density 3% high and 9% (31 cases); Young's modulus 9% low and 17% (58 cases, and 2 with no value). Over amorphous materials of all sorts, they were 1% high and 2% for 50 bond lengths, and 1% high and 13% for 53 coordination numbers. No formation energy or thermal conductivity was compared. Magnetisations were compared almost only for alloys rich in Fe, Co and Ni. The spins start parallel, so a dilute alloy can keep a moment here and really be no ferromagnet, as Co₄₅Y₅₅ did, with 0.12 T. Moduli for which DFT relaxed the atoms under strain, as here, weren't compared with measurements. In those that were, a learned potential proposed how the atoms shift, which relaxes them less fully, and so gives stiffer values. So this record's method is probably further below measured moduli, on average, than that comparison shows.", "properties": {"density": {"bar": "missed, with an error in a change of 9%, against a bar of 5.5% and 80% for predicting no change", "least_change_taken_as_resolved": "10%"}, "Young's modulus": {"bar": "unchecked", "least_change_taken_as_resolved": "22%"}}}, "atoms_in_the_cell": {"Si": 32, "Zr": 68}, "density_g_per_cm3": 5.861, "youngs_modulus_gpa": 102.093, "mean_coordination": 12.02, "mean_bond_length_angstrom": 3.067, "formation_energy_ev_per_atom": -0.514, "bulk_modulus_gpa": 113.389, "shear_modulus_gpa": 37.814, "failures": [], "structure_from_the_learned_potential": {"cubic_cell_side_angstrom": 12.627, "positions_angstrom": {"Si": [[8.626, 3.159, 12.351], [6.505, 3.122, 4.797], [5.82, 2.207, 10.034], [8.815, 8.361, 10.077], [9.064, 7.374, 3.023], [6.792, 9.896, 10.978], [10.435, 3.907, 3.369], [5.836, 7.469, 7.72], [3.196, 7.797, 10.822], [5.955, 10.335, 4.382], [7.875, 0.074, 7.892], [4.06, 5.314, 10.763], [10.454, 6.74, 12.241], [1.695, 7.258, 2.694], [11.815, 2.116, 6.444], [4.073, 4.06, 7.183], [3.962, 6.689, 3.573], [11.642, 10.767, 5.944], [7.03, 1.286, 12.134], [9.778, 10.608, 0.687], [8.647, 12.534, 2.919], [9.21, 4.433, 8.427], [6.601, 6.326, 0.399], [0.62, 5.709, 8.023], [0.729, 3.043, 10.895], [12.387, 0.682, 2.539], [1.477, 1.127, 12.045], [12.077, 11.214, 9.718], [3.563, 12.347, 8.872], [2.124, 8.41, 6.974], [4.411, 11.919, 1.732], [2.876, 0.683, 6.776]], "Zr": [[1.683, 11.188, 1.964], [11.384, 1.153, 10.845], [8.543, 6.887, 7.689], [3.376, 6.357, 8.34], [5.981, 7.315, 10.453], [1.967, 6.048, 5.422], [10.469, 9.548, 8.233], [2.344, 1.353, 2.149], [5.997, 3.91, 12.068], [1.055, 9.35, 4.432], [5.696, 4.671, 2.59], [1.513, 8.696, 0.244], [7.385, 8.276, 5.488], [9.193, 11.362, 10.661], [9.81, 0.819, 0.682], [4.181, 0.685, 11.939], [5.655, 1.841, 7.307], [8.472, 2.136, 9.776], [1.29, 5.654, 10.725], [0.712, 0.239, 5.135], [6.978, 11.564, 0.712], [1.572, 3.307, 6.998], [2.87, 3.537, 0.01], [2.499, 4.51, 2.726], [6.347, 7.605, 2.801], [4.444, 9.767, 12.372], [10.211, 8.627, 5.065], [11.253, 8.494, 1.788], [6.075, 12.19, 9.909], [8.707, 11.433, 5.554], [0.895, 8.502, 9.404], [4.198, 9.543, 8.96], [4.316, 8.633, 5.678], [5.201, 1.917, 1.861], [1.448, 10.904, 7.472], [6.35, 0.417, 4.142], [11.691, 3.358, 8.824], [12.178, 7.808, 6.664], [3.482, 11.781, 4.439], [8.385, 5.577, 10.838], [0.39, 3.174, 4.094], [1.005, 0.906, 8.861], [5.471, 5.634, 5.595], [12.283, 2.887, 1.062], [8.265, 9.931, 2.929], [0.154, 5.934, 0.839], [10.418, 1.378, 4.261], [11.849, 6.217, 3.656], [5.348, 11.54, 6.832], [8.765, 2.476, 6.534], [8.066, 2.58, 2.471], [8.27, 8.416, 0.175], [8.39, 5.232, 4.612], [1.993, 11.113, 10.849], [3.799, 6.588, 0.691], [11.041, 6.546, 9.397], [11.098, 11.134, 3.231], [9.058, 5.3, 1.371], [3.782, 9.304, 2.63], [6.265, 4.613, 8.722], [3.297, 2.922, 9.616], [7.386, 9.866, 8.205], [10.94, 4.166, 11.494], [11.354, 9.082, 11.374], [3.693, 2.515, 4.823], [12.198, 11.767, 0.146], [11.161, 4.831, 6.222], [10.682, 0.065, 7.808]]}}, "structure_relaxed_by_dft": {"cubic_cell_side_angstrom": 12.625, "positions_angstrom": {"Si": [[8.728, 3.131, 12.31], [6.49, 3.097, 4.725], [5.913, 2.185, 10.036], [8.799, 8.408, 10.118], [9.082, 7.368, 3.01], [6.795, 9.876, 10.954], [10.366, 3.833, 3.497], [5.814, 7.44, 7.739], [3.251, 7.764, 10.848], [5.95, 10.412, 4.52], [7.871, 0.004, 7.941], [4.089, 5.256, 10.719], [10.43, 6.736, 12.305], [1.698, 7.27, 2.708], [11.84, 2.14, 6.495], [4.085, 3.974, 7.22], [3.971, 6.622, 3.6], [11.595, 10.791, 5.948], [7.092, 1.265, 12.085], [9.767, 10.636, 0.688], [8.645, 12.502, 2.879], [9.018, 4.439, 8.204], [6.622, 6.293, 0.347], [0.571, 5.78, 8.042], [0.79, 3.017, 10.628], [12.386, 0.675, 2.494], [1.475, 1.134, 11.963], [12.048, 11.199, 9.736], [3.511, 12.334, 8.893], [2.132, 8.442, 7.012], [4.527, 11.915, 1.853], [2.852, 0.803, 6.835]], "Zr": [[1.791, 11.221, 2.017], [11.387, 1.175, 10.855], [8.544, 6.973, 7.752], [3.355, 6.331, 8.315], [6.007, 7.285, 10.455], [1.879, 6.143, 5.383], [10.423, 9.559, 8.237], [2.359, 1.353, 2.119], [6.065, 3.877, 12.041], [1.019, 9.383, 4.416], [5.686, 4.651, 2.561], [1.58, 8.746, 0.274], [7.314, 8.223, 5.471], [9.15, 11.38, 10.636], [9.896, 0.855, 0.68], [4.223, 0.681, 11.994], [5.776, 1.846, 7.267], [8.539, 2.133, 9.721], [1.376, 5.638, 10.708], [0.719, 0.263, 5.155], [7.009, 11.57, 0.65], [1.527, 3.438, 7.01], [2.891, 3.511, 12.584], [2.459, 4.475, 2.695], [6.385, 7.421, 2.78], [4.531, 9.718, 12.486], [10.101, 8.679, 5.077], [11.227, 8.516, 1.776], [6.02, 12.185, 9.942], [8.647, 11.434, 5.526], [0.918, 8.524, 9.444], [4.17, 9.533, 8.949], [4.332, 8.637, 5.731], [5.073, 2.026, 1.889], [1.44, 10.941, 7.458], [6.33, 0.433, 4.094], [11.416, 3.445, 8.809], [12.185, 7.924, 6.675], [3.481, 11.82, 4.503], [8.488, 5.502, 10.792], [0.383, 3.146, 4.079], [0.906, 0.94, 8.788], [5.442, 5.571, 5.627], [12.366, 2.942, 1.074], [8.142, 9.923, 2.913], [0.183, 6.067, 0.755], [10.478, 1.253, 4.307], [11.821, 6.174, 3.6], [5.319, 11.588, 6.9], [8.767, 2.38, 6.425], [8.069, 2.52, 2.394], [8.252, 8.405, 0.19], [8.35, 5.239, 4.628], [1.981, 11.175, 10.852], [3.807, 6.532, 0.702], [11.029, 6.621, 9.444], [11.091, 11.116, 3.217], [9.029, 5.245, 1.382], [3.825, 9.265, 2.744], [6.242, 4.622, 8.736], [3.378, 2.697, 9.56], [7.323, 9.819, 8.194], [11.086, 4.187, 11.591], [11.337, 9.056, 11.416], [3.697, 2.538, 4.832], [12.222, 11.734, 0.121], [11.166, 4.883, 6.183], [10.65, 0.108, 7.849]]}}, "run_times": ["tight r²SCAN relaxation in our DFT code, 6 runs (100 atoms): 20 to 70 s each on 16 vCPUs (AMD EPYC).", "r²SCAN relaxations in our DFT code at a strain of each sign, 30 runs (100 atoms): 38 to 180 s each on 16 vCPUs (AMD EPYC, Intel Xeon)."]}